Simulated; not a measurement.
{"formula": "CuAlI2Br2", "space_group": "C2", "property": "effective masses", "method": {"name": "r²SCAN+rVV10 without spin–orbit coupling or phonons, as the bare bands' conductivity masses, averaged over each edge's carriers at 300 K", "program": "The DFT code and BoltzTraP2 26.3.1", "known_error": "We have no test on bands as narrow as its holes', whose masses depend strongly on the functional, and whose real carriers often hop as small polarons, while in our tests the electrons' masses of 12 semiconductors were 8% off HSE06's."}, "notes": ["A carrier's mass is the harmonic mean over directions.", "The distance to the next band is the least at one k-point, among the states within 0.1 eV of the edge.", "Spin–orbit coupling on its heavy atoms can change the masses markedly.", "The remaining notes are on the crystal's structure and ground state.", "r²SCAN binds monovalent Cu in halides too weakly against divalent Cu and the metal, by 0.3 to 0.5 eV for each Cu atom in our tests against measurement. So it makes the real CuCl, CuBr and CuI unstable, and halides with less Cu too stable.", "r²SCAN+rVV10 puts Cu's and Ag's filled d levels too high, so such a compound's gap is typically 1 to 2 eV too narrow, and can close."], "structure": {"cell": {"a": 8.451, "b": 10.885, "c": 5.879, "beta": 134.63}, "sites": [["Cu", "2a", 0, 0, 0], ["Al", "2b", 0, 0.2431, 0.5], ["I", "4c", 0.2438, 0.3752, 1.0025], ["Br", "4c", 0.2278, 0.1256, 0.4949]], "relaxed_in": "r²SCAN+rVV10", "starting_structure": "a calculated one from the Open Quantum Materials Database"}, "values": {"electron_mass_mₑ": 0.38, "electron_masses_by_direction_mₑ": {"at 5° from the normal to the ab plane": 0.33, "along b": 0.38, "at 5° from a": 0.43}, "electron_density_of_states_mass_mₑ": 0.36, "effective_density_of_conduction_states_at_300_K_per_cm3": 5.5e+18, "conduction_bottom_at": "Γ", "distance_to_the_next_conduction_band_eV": 0.68, "hole_mass_mₑ": 3.0, "hole_masses_by_direction_mₑ": {"along a": 1.2, "along b": 12, "normal to the ab plane": 17}, "hole_density_of_states_mass_mₑ": 7.0, "effective_density_of_valence_states_at_300_K_per_cm3": 4.6e+20, "valence_top_at": "Γ", "distance_to_the_next_valence_band_eV": 0.0}, "ground_state": {"method": "r²SCAN+rVV10", "program": "dft", "energy_above_hull_meV_per_atom": 26, "magnetic_order": "none"}, "run_times": {"this_property": ["r²SCAN+rVV10 single point with band energies (6 atoms, 60 k-points, bands at 88 k-points): 12 s on 4 vCPUs (AMD EPYC).", "r²SCAN+rVV10 single point with band energies, 4 runs (6 atoms, 60 k-points): from 7 s (bands at 261 k-points) to 19 s (bands at 320 k-points) on 16 vCPUs, summing to 57 s.", "BoltzTraP2, band interpolation and Boltzmann transport (6 atoms, 5 bands, 610 irreducible k-points): 10 s on 4 vCPUs (AMD EPYC).", "Together these used 17 vCPU-minutes."]}}